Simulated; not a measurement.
{"formula": "Sr4AlNbO8", "space_group": "P2_1/c", "property": "orbital make-up of the electronic states", "method": {"name": "r²SCAN, with Löwdin's projections of the states", "program": "our DFT code", "known_error": "In our tests on 61 crystals, our DFT code and VASP agreed within 0.05 eV on a centre and 1 point on a share nine times in ten, but another choice of orbitals often changes a share by 10 to 60% of itself, and typically moves a centre by 0.1 eV, or by 0.3 for an early metal's d and 0.7 for a metal's p."}, "notes": ["Our DFT code projects the states on free atoms' orbitals, made orthogonal by Löwdin's method, and our own script averages over energy, so counts and shares are approximate.", "A shell's centre is the mean energy of the middle 80% of its filled states, over all its element's atoms, and its marks are the means around their 10% and 90% points. Its count includes its share of the bonds, so a formally empty shell has one too.", "What a shell has below the lowest energy that is counted, as in the 2s bands of N, O and F, is left out, so its count can be short.", "Energies are from the valence-band top, and states are counted down to −12 eV. A shell may have gaps between its marks, so its centre is a mean and needn't be a level. Weight in a distant band can pull a mark far out, and the centre too.", "The shares of the highest filled and the lowest empty state are means over any states that are degenerate with them. Those within 0.3 eV can differ, since a flatter band nearby can outweigh that state.", "The rest of the states lies in shells that aren't named, such as most elements' outer s, or in no orbital, as between the atoms. Most metals' empty p shells aren't projected on, so their neighbours' counts and shares take in part of that weight.", "The empty d shell of Sr is projected on for the shares, and not for the counts.", "The d shell of Sr is wide enough to take in part of the neighbours' states, so its weight in the filled states can be too high.", "The remaining notes are on the crystal's structure and ground state.", "In a wide-gap oxide of Ti, V, Nb, Ta, Mo or W, the gap in r²SCAN is typically 0 to 15% below the measured edge of absorption, by our tests."], "values": {"filled_shells": {"Al 3p": {"electrons_per_atom": 0.7, "centre_eV": -2.22, "lower_mark_eV": -3.4, "upper_mark_eV": -1.2}, "Nb 4d": {"electrons_per_atom": 2.6, "centre_eV": -3.52, "lower_mark_eV": -4.3, "upper_mark_eV": -2.4}, "O 2p": {"electrons_per_atom": 5.2, "centre_eV": -1.63, "lower_mark_eV": -3.6, "upper_mark_eV": -0.4}}, "shares_within_0.3_eV_of_the_valence_band_top_percent": {"O 2p": 94, "Sr 4d": 4, "the rest": 2}, "shares_within_0.3_eV_of_the_conduction_band_bottom_percent": {"Nb 4d": 70, "O 2p": 19, "Sr 4d": 7, "the rest": 4}, "shares_of_the_highest_filled_state_percent": {"O 2p": 95, "Sr 4d": 2, "the rest": 2}, "shares_of_the_lowest_empty_state_percent": {"Nb 4d": 72, "O 2p": 16, "Sr 4d": 8, "the rest": 4}}, "structure": {"cell": {"a": 7.175, "b": 5.821, "c": 19.715, "beta": 97.55}, "sites": [["Sr", "4e", 0.0019, 0.2499, 0.3651], ["Sr", "4e", 0.2115, 0.2205, 0.5463], ["Sr", "4e", 0.3611, 0.7162, 0.7906], ["Sr", "4e", 0.4738, 0.7516, 0.0966], ["Al", "4e", 0.2321, 0.7163, 0.4428], ["Nb", "4e", 0.1609, 0.2406, 0.7111], ["O", "4e", 0.0026, 0.5108, 0.7442], ["O", "4e", 0.049, 0.7099, 0.8747], ["O", "4e", 0.1604, 0.699, 0.0219], ["O", "4e", 0.2526, 0.0844, 0.9431], ["O", "4e", 0.2885, 0.0333, 0.1617], ["O", "4e", 0.2964, 0.5097, 0.1786], ["O", "4e", 0.3212, 0.2239, 0.2948], ["O", "4e", 0.439, 0.6589, 0.9216]], "relaxed_in": "r²SCAN", "starting_structure": "a calculated one from the Materials Project"}, "ground_state": {"method": "r²SCAN", "program": "our DFT code", "energy_above_hull_meV_per_atom": 5, "magnetic_order": "none"}, "run_times": {"this_property": ["Our DFT code, r²SCAN single point with density of states, 2 runs (56 atoms, 60 k-points, 240-point k-mesh for the density of states): 3.6 to 4.2 min each on 16 vCPUs (AMD EPYC).", "Of these, the runs added for the analysis of the shells (methods run: r²SCAN) used 58 vCPU-minutes.", "Of these, the runs added for the analysis of the band edges (methods run: r²SCAN) used 67 vCPU-minutes.", "A calculation may also rest on runs that weren't added for it."]}}